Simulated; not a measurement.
{"formula": "Pd4CuAgAu2", "space_group": "P4/mmm", "property": "band gap", "method": {"name": "HSE06, without phonons or spin–orbit coupling", "program": "dft", "known_error": "In our tests HSE06 closed several narrow gaps, of up to 0.3 eV, and an optical one of 0.75 eV. A zero can also be false where the real crystal has a lower symmetry."}, "caution": "The crystal's structure or ground state is in some doubt; see the notes after the results.", "structure": {"cell": {"a": 3.968, "c": 7.847}, "sites": [["Pd", "4i", 0, 0.5, 0.2414], ["Cu", "1a", 0, 0, 0], ["Ag", "1d", 0.5, 0.5, 0.5], ["Au", "1b", 0, 0, 0.5], ["Au", "1c", 0.5, 0.5, 0]], "relaxed_in": "r²SCAN", "starting_structure": "a calculated one from the Alexandria database"}, "values": {"band_gap_eV": 0.0, "band_gap_with_spin_orbit_eV": null}, "ground_state": {"method": "r²SCAN", "program": "dft", "energy_above_hull_meV_per_atom": 21, "band_gap_eV": 0.0, "band_gap_with_spin_orbit_eV": 0.0, "magnetic_order": "none"}, "notes_on_the_results": {"notes": ["HSE06 with spin–orbit coupling wasn't run, since so plain a metal would have no gap with it either.", "The remaining notes are on the crystal's structure and ground state.", "The crystal's relaxation moved far from the starting structure."]}, "run_times": {"this_property": ["HSE06 single point with band energies (8 atoms, 128 k-points, bands at 6 k-points): 22 s on 16 vCPUs (AMD EPYC)."]}}